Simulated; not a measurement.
{"formula": "Sr2Au15Sb2", "space_group": "R-3m", "property": "relaxed structure and formation energy", "method": {"name": "r²SCAN", "program": "dft", "known_error": "On alloys and other crystals with few anions or none in our tests, it missed measured formation enthalpies by 0.05 eV per atom and volumes by 1.5% on average. Its competing phases and elements may have used any of our builds. Put on one zero, their energies agreed within 0.13 meV per atom in nine of ten, but about one magnetic run in fifty ended in another state."}, "notes": ["A learned potential took the relaxation's first steps, and DFT finished it. No distortion of lower symmetry was looked for, except any that an order of spins or orbitals brings, so the crystal may be unstable against one.", "The values with spin–orbit coupling rest on a further run, with no atom moved. All the others leave it out.", "The hull is built from a list of measured and predicted phases of these elements, in the same method. Most of those were relaxed by a learned potential and then loosely by DFT, which in a few left the potential's cell as it was.", "In our tests the cohesive energies of 22 transition metals missed by 0.4 eV per atom on average, and a compound carries its elements' errors in proportion.", "The states at the Fermi level are averaged over about 0.1 eV.", "A label such as Au1 counts that element's sites, in the structure's order.", "The formation energy is relative to fcc Sr (ferromagnetic in r²SCAN, unlike the real metal; the moments lower that metal by about 8 meV per Sr atom), fcc Au and rhombohedral Sb.", "Our list of phases has no other structure of this formula, so none was compared."], "structure": {"cell": {"a": 9.901, "c": 13.902}, "sites": [["Sr", "6c", 0, 0, 0.3513], ["Au", "9d", 0.5, 0, 0.5], ["Au", "18f", 0.3343, 0, 0], ["Au", "18h", 0.1628, 0.8372, 0.4996], ["Sb", "6c", 0, 0, 0.1032]], "relaxed_in": "r²SCAN", "before_relaxation": {"source": "a calculated one from the Alexandria database", "space_group": "R-3m", "cell": {"a": 9.96, "c": 14.143}, "sites": [["Sr", "6c", 0, 0, 0.3509], ["Au", "9d", 0.5, 0, 0.5], ["Au", "18f", 0.3292, 0, 0], ["Au", "18h", 0.163, 0.837, 0.4972], ["Sb", "6c", 0, 0, 0.1019]]}}, "values": {"formation_energy_eV_per_atom": -0.283, "energy_above_hull_meV_per_atom": 39, "cohesive_energy_eV_per_atom": 3.44, "band_gap_eV": 0.0, "states_at_fermi_level_per_eV_per_atom": 0.3, "unenhanced_sommerfeld_coefficient_mJ_per_K2_per_mol_of_atoms": 0.72, "density_g_per_cm3": 14.24, "volume_Å3_per_atom": 20.7, "magnetic_order": "none", "formation_energy_with_spin_orbit_eV_per_atom": -0.282, "band_gap_with_spin_orbit_eV": 0.0, "states_at_fermi_level_with_spin_orbit_per_eV_per_atom": 0.31, "dimensions_of_bonding": 3, "is_polar": false, "nearest_neighbours_Å": {"Au–Au": 2.79, "Sb–Sb": 2.87, "Sr–Au": 3.3}, "neighbours": {"Sr": "18 Au at 3.30 to 3.89 Å and 1 Sb at 3.45 Å", "Au1": "8 Au (4 at 2.85 and 4 at 2.89 Å), 2 Sb at 2.99 Å and 2 Sr at 3.84 Å [distorted icosahedron]", "Au2": "9 Au (6 at 2.84 to 2.85 and 3 at 3.28 to 3.31 Å), 2 Sr at 3.30 Å and 2 Sb at 3.61 Å", "Au3": "8 Au at 2.79 to 2.89 Å, 1 Sb at 3.06 Å and 2 Sr at 3.47 and 3.48 Å", "Sb": "1 Sb at 2.87 Å, 12 Au (3 at 2.99, 3 at 3.06 and 6 at 3.61 Å) and 1 Sr at 3.45 Å"}, "lowest_mixture_of_other_formulas": [{"formula": "Au", "share_of_atoms": 0.684}, {"formula": "SrAuSb", "space_group": "P6_3/mmc", "share_of_atoms": 0.316, "formation_energy_eV_per_atom": -1.019}], "energy_above_that_mixture_meV_per_atom": 39}, "notes_on_the_results": {"notes": ["The relaxed crystal is itself among the listed phases, one from Alexandria.", "No lower state came from starting with parallel spins."]}, "run_times": {"relaxation_and_ground_state": ["The learned potential PET-MAD, first guess at the structure, which DFT may not use (19 atoms): 12 s on 4 vCPUs (AMD EPYC).", "r²SCAN single point, 2 runs (19 atoms): 27 s (3×3×3 k-mesh, spin-polarised) and 27 s (108 k-points, light settings) on 4 vCPUs (Intel Xeon).", "r²SCAN single point, 3 runs (19 atoms): from 13 s (108 k-points, spin-polarised, light settings) to 29 s (256 k-points) on 16 vCPUs (Intel Xeon), summing to 60 s.", "r²SCAN relaxation, 2 runs (19 atoms, 5 steps): 20 s (108 k-points) and 25 s (256 k-points) on 16 vCPUs (Intel Xeon).", "r²SCAN single point with band energies (19 atoms, 112 k-points, bands at 101 k-points): 40 s on 16 vCPUs (Intel Xeon).", "r²SCAN single point with density of states (19 atoms, 54 k-points, 432-point k-mesh for the density of states): 33 s on 16 vCPUs (Intel Xeon).", "r²SCAN+SOC single point with density of states (19 atoms, 54 k-points, 432-point k-mesh for the density of states): 95 s on 16 vCPUs (Intel Xeon).", "Together these used 77 vCPU-minutes."]}}